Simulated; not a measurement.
{"formula": "Au4In3Sn", "space_group": "I4/mmm", "property": "orbital make-up of the electronic states", "method": {"name": "r²SCAN, with Löwdin's projections of the states", "program": "our DFT code", "known_error": "In our tests on 61 crystals, our DFT code and VASP agreed within 0.05 eV on a centre and 1 point on a share nine times in ten, but another choice of orbitals often changes a share by 10 to 60% of itself, and typically moves a centre by 0.1 eV, or by 0.3 for an early metal's d and 0.7 for a metal's p."}, "notes": ["Our DFT code projects the states on free atoms' orbitals, made orthogonal by Löwdin's method, and our own script averages over energy, so counts and shares are approximate.", "A shell's centre is the mean energy of the middle 80% of its filled states, over all its element's atoms, and its marks are the means around their 10% and 90% points. Its count includes its share of the bonds, so a formally empty shell has one too.", "Energies are from the Fermi level, and states are counted down to −12 eV, or −17 for In 5s, In 5p, Sn 5s and Sn 5p. A shell may have gaps between its marks, so its centre is a mean and needn't be a level. Weight in a distant band can pull a mark far out, and the centre too.", "Densities of states are of both spins, and are converged to about 5%, except beside narrow peaks and in dips. Those at the Fermi level are averaged over about 0.1 eV, so beside a steep edge they take in its tail.", "The rest of the states lies in shells that aren't named, such as most elements' outer s, or in no orbital, as between the atoms. Most metals' empty p shells aren't projected on, so their neighbours' counts and shares take in part of that weight.", "These states are calculated without spin–orbit coupling, which would split Au 5d, In 5p and Sn 5p."], "values": {"filled_shells": {"Au 5d": {"electrons_per_atom": 9.6, "centre_eV": -4.76, "lower_mark_eV": -5.7, "upper_mark_eV": -3.9}, "In 5s": {"electrons_per_atom": 1.5, "centre_eV": -5.1, "lower_mark_eV": -7.9, "upper_mark_eV": -0.9}, "In 5p": {"electrons_per_atom": 1.8, "centre_eV": -3.76, "lower_mark_eV": -7.4, "upper_mark_eV": -0.6}, "Sn 5s": {"electrons_per_atom": 1.7, "centre_eV": -7.03, "lower_mark_eV": -9.4, "upper_mark_eV": -1.7}, "Sn 5p": {"electrons_per_atom": 2.5, "centre_eV": -3.49, "lower_mark_eV": -6.6, "upper_mark_eV": -0.5}}, "states_at_the_fermi_level_per_eV_per_atom": 0.37, "mean_states_per_eV_per_atom_in_ranges_from_the_fermi_level": {"−1.5 to 0 eV": 0.33, "−0.3 to 0 eV": 0.35, "0 to 0.3 eV": 0.41, "0 to 1.5 eV": 0.41}, "shares_at_the_fermi_level_percent": {"In 5p": 39, "Sn 5p": 23, "In 5s": 13, "Au 5d": 10, "Sn 5s": 2, "the rest": 14}, "states_at_the_fermi_level_per_eV_per_atom_of_its_element": {"Au 5d": 0.072, "In 5s": 0.13, "In 5p": 0.38, "Sn 5s": 0.068, "Sn 5p": 0.67}}, "structure": {"cell": {"a": 5.697, "c": 11.321}, "sites": [["Au", "4c", 0, 0.5, 0], ["Au", "4e", 0, 0, 0.2499], ["In", "2a", 0, 0, 0], ["In", "4d", 0, 0.5, 0.25], ["Sn", "2b", 0, 0, 0.5]], "relaxed_in": "r²SCAN", "starting_structure": "a calculated one from the Alexandria database"}, "ground_state": {"method": "r²SCAN", "program": "our DFT code", "energy_above_hull_meV_per_atom": 64, "magnetic_order": "none"}, "notes_on_the_results": {"notes": ["Within 1.5 eV of the Fermi level the density of states, per eV and atom and averaged over about 0.1 eV, is highest (0.44) at +0.90 eV. Within 1.5 eV of the Fermi level it is lowest (0.29) at −1.40 eV.", "The remaining notes are on the crystal's structure and ground state.", "Another structure of this formula, one from the Materials Project in space group Pmm2, lies 42 meV per atom below the crystal."]}, "run_times": {"this_property": ["Our DFT code, r²SCAN single point with density of states (8 atoms, 7×7×7 k-mesh, 13×13×13 k-mesh for the density of states): 14 s on 16 vCPUs (AMD EPYC)."]}}